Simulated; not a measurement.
{"material": "VNi₃ on H-terminated diamond(111)", "family": "contacts to diamond", "design": {"semiconductor": "diamond", "face": "(111)", "contact": "VNi3", "termination": "H"}, "name": "VNi₃ on H-terminated diamond(111)", "semiconductor": "diamond", "semiconductor_face": "(111)", "contact": "VNi3", "contact_structure": "relaxed from COD 1537762", "contact_space_group": "I4/mmm", "spin": "none, so any magnetic order is left out", "terminating_element": "H", "segregated_element": null, "method": "Periodic cells of alternating semiconductor and contact, each with two interfaces and its own orientation of the contact, which takes the strain. The learned potential PET-MAD chose each cell's endings and arrangement. Our DFT code then relaxed all but the semiconductor's middle in r²SCAN (PAW, 480 eV). A barrier joins r²SCAN's Fermi level to the bulk's HSE06 band edges through the electrostatic potential in that middle, with spin–orbit coupling in the valence edge. It and the interface energy are means of the cell's two interfaces. The interface energy is against the bulk semiconductor and the strained contact, whose strain energy is the learned potential's, at the chemical potentials given, which are in the middle of any range that is left free, and against the pure element for any added atoms. That with no reservoir has each cell at the potentials that favour it least, of those that the two crystals allow. A relaxation has settled once its forces are under 0.12 eV/Å and the next step promises under 0.03 eV, or once they are under 0.35 eV/Å and two steps have gained under 0.03 eV.", "check_against_measurements": {"summary": "This method failed its comparison with measurements on such contacts. Against published hole barriers of 38 contacts on bare or terminated diamond, it was 0.62 eV off (root mean square), and 0.31 eV too high on average. The difference between two contacts or terminations was 0.66 eV off, which ties with the 0.67 eV of predicting none. Compounds and interface energies are unchecked. That comparison came before terminated faces were made to keep their order, and a rerun of most of those cases was no better. The calculated gap is 5.30 eV, against a measured 5.47 (as quoted by Baumann and Nemanich, Journal of Applied Physics 83, 2072, 1998). So these values are this method's, and aren't known to be a real contact's.", "properties": {}}, "notes": ["every interface is clean and at 0 K; the search lets the outer 3 to 4 Å of each crystal mix, which for a reactive metal can take up most or all of the contact, as that may be only 11 Å thick", "the search is short and can miss the lowest arrangement, and the barriers have no image lowering or band bending", "the k-mesh is shifted to leave out the zone's centre, so states at a band's very edge aren't sampled; a negative barrier means that the Fermi level lies in the band, and its size is rough", "VASP supplied the band edges' small steps from the k-mesh to the true extrema, and the spin–orbit shift", "each face has one terminating atom for each of its outer atoms, and the search favoured arrangements that keep that layer on it under the contact"], "electron_barrier_eV": 4.61, "hole_barrier_eV": 0.69, "hse06_band_gap_eV": 5.3, "interface_energy_J_per_m2": 1.33, "interface_energy_with_no_reservoir_J_per_m2": 1.33, "values_are": "means over the cells", "cells_without_a_result": 0, "barrier_standard_error_eV": 0.1, "barrier_standard_error_is": "from the 0.14 eV by which such a contact's cells usually scatter", "chemical_potentials_against_the_elements_eV": {"C": 0.0, "V": -0.45, "Ni": -0.15}, "cells": [{"contact_face": "(112)", "contact_strains_percent": [2.0, 0.6], "area_angstrom2": 22.0, "formula": "C80H8Ni21V7", "electron_barrier_eV": 4.6, "hole_barrier_eV": 0.69, "interface_energy_J_per_m2": 1.3, "k_mesh": [6, 6, 1], "largest_force_eV_per_angstrom": 0.212, "relaxation_settled": true, "thickest_mixed_layer_angstrom": 0.0, "contact_atoms": 28, "contact_atoms_over_3.6_angstrom_from_the_semiconductors": 22, "structure_from_the_learned_potential": {"lattice_angstrom": [[0.0, 4.361, 0.0], [-5.035, 0.0, 0.0], [2.49, 0.07, 37.764]], "species": ["Ni", "Ni", "Ni", "V", "V", "Ni", "Ni", "Ni", "H", "H", "H", "H", "C", "C", "C", "C", "C", "C", "C", "C", "C", "C", "C", "C", "C", "C", "C", "C", "C", "C", "C", "C", "C", "C", "C", "C", "C", "C", "C", "C", "C", "C", "C", "C", "C", "C", "C", "C", "C", "C", "C", "C", "C", "C", "C", "C", "C", "C", "C", "C", "C", "C", "C", "C", "C", "C", "C", "C", "C", "C", "C", "C", "C", "C", "C", "C", "C", "C", "C", "C", "C", "C", "C", "C", "C", "C", "C", "C", "C", "C", "C", "C", "H", "H", "H", "H", "Ni", "Ni", "Ni", "V", "V", "Ni", "Ni", "Ni", "Ni", "V", "Ni", "Ni", "Ni", "V", "Ni", "Ni", "Ni", "V", "Ni", "Ni"], "cartesian_positions_angstrom": [[-5.03, 2.959, -15.871], [-3.765, 0.776, -15.892], [-1.264, 0.778, -15.892], [-2.514, 2.979, -15.799], [-5.03, -0.014, -13.996], [-3.758, 2.216, -13.873], [-1.265, 2.215, -13.871], [-2.51, 0.034, -13.884], [-5.036, 4.358, -11.613], [-2.526, 4.351, -11.613], [-1.273, 2.187, -11.625], [-3.76, 2.196, -11.617], [-2.526, 4.365, -10.501], [-5.041, 4.363, -10.497], [-1.268, 2.182, -10.511], [-3.783, 2.19, -10.505], [-1.267, 0.73, -10.019], [-3.783, 0.734, -10.019], [-2.523, 2.914, -10.021], [-5.047, 2.908, -10.017], [-1.272, 0.726, -8.47], [-5.041, 2.908, -8.464], [-2.522, 2.902, -8.468], [-3.782, 0.724, -8.468], [-3.778, 3.63, -7.955], [-1.267, 3.633, -7.956], [-5.045, 1.451, -7.95], [-2.526, 1.452, -7.951], [-3.783, 3.634, -6.413], [-1.262, 3.634, -6.417], [-5.041, 1.454, -6.41], [-2.521, 1.459, -6.414], [-5.042, 4.363, -5.905], [-2.521, 4.364, -5.904], [-3.783, 2.179, -5.902], [-1.261, 2.182, -5.902], [-2.524, 4.36, -4.361], [-3.778, 2.18, -4.36], [-5.038, 4.359, -4.364], [-1.264, 2.181, -4.361], [-3.781, 0.73, -3.846], [-0.002, 2.904, -3.851], [-1.264, 0.728, -3.848], [-2.522, 2.905, -3.851], [-3.777, 0.727, -2.313], [0.0, 2.907, -2.313], [-1.259, 0.727, -2.313], [-2.518, 2.907, -2.313], [-2.518, 1.454, -1.799], [-3.777, 3.634, -1.799], [0.0, 1.454, -1.799], [-1.259, 3.634, -1.799], [-2.518, 1.454, -0.257], [-3.777, 3.634, -0.257], [0.0, 1.454, -0.257], [-1.259, 3.634, -0.257], [-1.259, 2.18, 0.257], [-2.518, 4.361, 0.257], [-3.777, 2.18, 0.257], [0.0, 4.361, 0.257], [-1.259, 2.18, 1.799], [-2.518, 4.361, 1.799], [-3.777, 2.18, 1.799], [0.0, 4.361, 1.799], [0.0, 2.907, 2.313], [-1.259, 0.727, 2.313], [-2.518, 2.907, 2.313], [-3.777, 0.727, 2.313], [0.007, 2.916, 3.844], [-1.251, 0.736, 3.847], [-2.513, 2.918, 3.844], [-3.771, 0.735, 3.853], [-2.509, 1.464, 4.362], [0.006, 1.463, 4.361], [-1.251, 3.646, 4.362], [-3.772, 3.639, 4.366], [-2.512, 1.469, 5.905], [0.005, 1.465, 5.902], [-3.772, 3.644, 5.902], [-1.251, 3.646, 5.906], [-2.515, 4.373, 6.413], [0.01, 0.012, 6.419], [-3.772, 2.193, 6.415], [-1.252, 2.191, 6.414], [-2.518, 4.381, 7.96], [-0.0, 0.022, 7.963], [-3.78, 2.195, 7.962], [-1.258, 2.2, 7.957], [-3.774, 0.744, 8.441], [-5.035, 2.926, 8.45], [-1.263, 0.746, 8.441], [-2.522, 2.927, 8.433], [-3.789, 0.746, 9.556], [0.006, 2.912, 9.564], [-1.247, 0.747, 9.557], [-2.53, 2.93, 9.552], [-0.019, 2.9, 11.843], [-3.808, 0.715, 11.83], [-1.264, 0.714, 11.834], [-2.538, 2.95, 11.948], [-0.018, -0.038, 13.762], [-1.272, 2.164, 13.848], [-3.804, 2.164, 13.847], [-2.537, -0.016, 13.83], [-0.022, 2.922, 15.837], [-2.541, 2.931, 15.859], [-3.805, 0.74, 15.854], [-1.273, 0.741, 15.855], [-2.54, 1.511, 17.861], [-0.023, 1.509, 17.863], [-1.279, -0.671, 17.861], [-3.802, -0.67, 17.862], [-0.023, 0.096, 19.883], [-2.542, 0.085, 19.862], [-3.807, 2.277, 19.869], [-1.274, 2.278, 19.869]]}, "structure_relaxed_in_r2scan": {"lattice_angstrom": [[0.0, 4.361, 0.0], [-5.035, 0.0, 0.0], [2.494, 0.054, 38.128]], "species": ["Ni", "Ni", "Ni", "V", "V", "Ni", "Ni", "Ni", "H", "H", "H", "H", "C", "C", "C", "C", "C", "C", "C", "C", "C", "C", "C", "C", "C", "C", "C", "C", "C", "C", "C", "C", "C", "C", "C", "C", "C", "C", "C", "C", "C", "C", "C", "C", "C", "C", "C", "C", "C", "C", "C", "C", "C", "C", "C", "C", "C", "C", "C", "C", "C", "C", "C", "C", "C", "C", "C", "C", "C", "C", "C", "C", "C", "C", "C", "C", "C", "C", "C", "C", "C", "C", "C", "C", "C", "C", "C", "C", "C", "C", "C", "C", "H", "H", "H", "H", "Ni", "Ni", "Ni", "V", "V", "Ni", "Ni", "Ni", "Ni", "V", "Ni", "Ni", "Ni", "V", "Ni", "Ni", "Ni", "V", "Ni", "Ni"], "cartesian_positions_angstrom": [[-5.028, 2.937, -16.093], [-3.755, 0.747, -16.107], [-1.266, 0.747, -16.107], [-2.51, 2.962, -16.018], [-5.028, -0.03, -14.227], [-3.728, 2.21, -14.093], [-1.293, 2.21, -14.093], [-2.51, -0.003, -14.086], [-5.035, 4.366, -11.619], [-2.518, 4.358, -11.617], [-1.264, 2.181, -11.62], [-3.782, 2.185, -11.622], [-2.518, 4.361, -10.511], [-5.034, 4.361, -10.508], [-1.259, 2.179, -10.513], [-3.776, 2.181, -10.514], [-1.259, 0.726, -10.028], [-3.776, 0.729, -10.027], [-2.517, 2.907, -10.027], [-5.035, 2.904, -10.031], [-1.257, 0.723, -8.477], [-5.034, 2.906, -8.478], [-2.518, 2.907, -8.477], [-3.776, 0.727, -8.476], [-3.777, 3.634, -7.962], [-1.258, 3.63, -7.961], [-5.036, 1.452, -7.964], [-2.515, 1.454, -7.964], [-3.776, 3.635, -6.42], [-1.26, 3.637, -6.418], [-5.036, 1.454, -6.422], [-2.519, 1.454, -6.421], [-5.035, 4.362, -5.905], [-2.519, 4.364, -5.903], [-3.778, 2.181, -5.905], [-1.26, 2.181, -5.909], [-2.516, 4.358, -4.363], [-3.776, 2.178, -4.364], [-5.036, 4.358, -4.364], [-1.258, 2.177, -4.368], [-3.776, 0.723, -3.854], [-0.0, 2.904, -3.854], [-1.258, 0.725, -3.853], [-2.516, 2.904, -3.854], [-3.777, 0.727, -2.313], [0.0, 2.907, -2.313], [-1.259, 0.727, -2.313], [-2.518, 2.907, -2.313], [-2.518, 1.454, -1.799], [-3.777, 3.634, -1.799], [0.0, 1.454, -1.799], [-1.259, 3.634, -1.799], [-2.518, 1.454, -0.257], [-3.777, 3.634, -0.257], [0.0, 1.454, -0.257], [-1.259, 3.634, -0.257], [-1.259, 2.18, 0.257], [-2.518, 4.361, 0.257], [-3.777, 2.18, 0.257], [0.0, 4.361, 0.257], [-1.259, 2.18, 1.799], [-2.518, 4.361, 1.799], [-3.777, 2.18, 1.799], [0.0, 4.361, 1.799], [0.0, 2.907, 2.313], [-1.259, 0.727, 2.313], [-2.518, 2.907, 2.313], [-3.777, 0.727, 2.313], [-0.0, 2.91, 3.854], [-1.259, 0.727, 3.856], [-2.516, 2.907, 3.855], [-3.776, 0.728, 3.853], [-2.519, 1.454, 4.369], [0.0, 1.456, 4.366], [-1.259, 3.635, 4.369], [-3.775, 3.636, 4.367], [-2.519, 1.451, 5.911], [-0.002, 1.453, 5.909], [-3.778, 3.631, 5.91], [-1.259, 3.632, 5.91], [-2.518, 4.358, 6.42], [-0.002, -0.001, 6.419], [-3.777, 2.178, 6.42], [-1.262, 2.179, 6.42], [-2.518, 4.363, 7.973], [-0.001, -0.002, 7.969], [-3.778, 2.179, 7.971], [-1.26, 2.18, 7.973], [-3.778, 0.726, 8.457], [-5.036, 2.906, 8.458], [-1.259, 0.727, 8.459], [-2.52, 2.908, 8.455], [-3.775, 0.725, 9.567], [-0.001, 2.912, 9.567], [-1.26, 0.73, 9.569], [-2.516, 2.899, 9.569], [-0.016, 2.948, 11.989], [-3.833, 0.735, 11.996], [-1.233, 0.735, 11.996], [-2.533, 2.974, 12.131], [-0.016, -0.016, 13.921], [-1.26, 2.198, 14.008], [-3.807, 2.198, 14.008], [-2.534, 0.009, 13.996], [-0.016, 2.925, 16.0], [-2.534, 2.941, 15.998], [-3.803, 0.751, 16.005], [-1.265, 0.751, 16.005], [-2.534, 1.5, 18.013], [-0.016, 1.5, 18.013], [-1.278, -0.68, 18.013], [-3.791, -0.68, 18.013], [-0.017, 0.076, 20.026], [-2.534, 0.059, 20.029], [-3.803, 2.249, 20.021], [-1.266, 2.249, 20.021]]}}, {"contact_face": "(112)", "contact_strains_percent": [2.0, 0.6], "area_angstrom2": 22.0, "formula": "C72H8Ni21V7", "electron_barrier_eV": 4.61, "hole_barrier_eV": 0.69, "interface_energy_J_per_m2": 1.36, "rough_electron_barriers_at_the_semiconductors_upper_and_lower_faces_from_the_field_in_its_middle_eV": [4.55, 4.67], "k_mesh": [6, 6, 1], "largest_force_eV_per_angstrom": 0.242, "relaxation_settled": true, "thickest_mixed_layer_angstrom": 0.0, "contact_atoms": 28, "contact_atoms_over_3.6_angstrom_from_the_semiconductors": 25, "structure_from_the_learned_potential": {"lattice_angstrom": [[0.0, 4.361, 0.0], [-5.035, 0.0, 0.0], [2.504, 1.296, 35.742]], "species": ["Ni", "Ni", "Ni", "V", "V", "Ni", "Ni", "Ni", "H", "H", "H", "H", "C", "C", "C", "C", "C", "C", "C", "C", "C", "C", "C", "C", "C", "C", "C", "C", "C", "C", "C", "C", "C", "C", "C", "C", "C", "C", "C", "C", "C", "C", "C", "C", "C", "C", "C", "C", "C", "C", "C", "C", "C", "C", "C", "C", "C", "C", "C", "C", "C", "C", "C", "C", "C", "C", "C", "C", "C", "C", "C", "C", "C", "C", "C", "C", "C", "C", "C", "C", "C", "C", "C", "C", "H", "H", "H", "H", "Ni", "Ni", "Ni", "V", "V", "Ni", "Ni", "Ni", "Ni", "Ni", "V", "Ni", "Ni", "Ni", "V", "Ni", "Ni", "Ni", "V", "Ni"], "cartesian_positions_angstrom": [[-3.775, 3.686, -13.822], [-2.527, 1.505, -13.853], [-5.026, 1.505, -13.852], [-1.259, 3.706, -13.763], [-3.774, 0.733, -11.945], [-2.503, 2.94, -11.846], [-0.009, 2.94, -11.847], [-1.255, 0.757, -11.836], [-2.5, 2.913, -9.567], [-0.011, 2.923, -9.565], [-1.256, 0.739, -9.565], [-3.781, 0.735, -9.566], [-2.513, 2.92, -8.453], [-0.002, 2.918, -8.451], [-1.26, 0.742, -8.452], [-3.776, 0.733, -8.448], [-3.775, 3.639, -7.968], [-1.257, 3.65, -7.969], [-5.035, 1.464, -7.971], [-2.52, 1.467, -7.972], [-3.778, 3.644, -6.418], [-1.258, 3.649, -6.42], [-0.003, 1.466, -6.42], [-2.513, 1.461, -6.422], [-2.519, 4.37, -5.906], [-3.774, 2.188, -5.912], [-5.036, 0.013, -5.909], [-1.26, 2.196, -5.908], [-3.775, 2.188, -4.369], [-2.52, 0.009, -4.365], [-5.034, 0.009, -4.368], [-1.258, 2.186, -4.366], [-3.778, 0.736, -3.853], [0.0, 2.916, -3.854], [-1.259, 0.732, -3.853], [-2.516, 2.915, -3.854], [-3.777, 0.727, -2.313], [0.0, 2.907, -2.313], [-1.259, 0.727, -2.313], [-2.518, 2.907, -2.313], [-2.518, 1.454, -1.799], [-3.777, 3.634, -1.799], [0.0, 1.454, -1.799], [-1.259, 3.634, -1.799], [-2.518, 1.454, -0.257], [-3.777, 3.634, -0.257], [0.0, 1.454, -0.257], [-1.259, 3.634, -0.257], [-1.259, 2.18, 0.257], [-2.518, 4.361, 0.257], [-3.777, 2.18, 0.257], [0.0, 4.361, 0.257], [-1.259, 2.18, 1.799], [-2.518, 4.361, 1.799], [-3.777, 2.18, 1.799], [0.0, 4.361, 1.799], [0.0, 2.907, 2.313], [-1.259, 0.727, 2.313], [-2.518, 2.907, 2.313], [-3.777, 0.727, 2.313], [0.0, 2.913, 3.854], [-1.257, 0.733, 3.856], [-2.517, 2.914, 3.854], [-3.776, 0.734, 3.855], [-3.777, 3.641, 4.367], [-2.517, 1.46, 4.367], [-1.258, 3.638, 4.367], [0.001, 1.46, 4.367], [-3.776, 3.647, 5.91], [-2.516, 1.466, 5.908], [-1.26, 3.644, 5.908], [0.002, 1.465, 5.908], [-1.257, 2.189, 6.419], [-5.036, 0.011, 6.422], [-3.774, 2.191, 6.418], [-2.516, 0.014, 6.421], [-1.256, 2.192, 7.969], [-3.768, 2.186, 7.968], [-5.029, 0.005, 7.971], [-2.51, 4.372, 7.972], [-2.514, 2.918, 8.454], [-1.25, 0.738, 8.446], [-5.028, 2.912, 8.449], [-3.772, 0.734, 8.449], [-2.522, 2.923, 9.567], [-1.248, 0.734, 9.562], [-5.015, 2.909, 9.562], [-3.77, 0.732, 9.561], [-3.789, 0.75, 11.862], [-2.542, 2.93, 11.849], [-0.0, 2.931, 11.85], [-1.272, 0.701, 11.971], [-3.792, 3.693, 13.776], [-2.542, 1.493, 13.868], [-0.007, 1.491, 13.868], [-1.273, 3.675, 13.847], [-2.54, 2.92, 15.873], [-0.007, 2.92, 15.873], [-1.276, 0.726, 15.875], [-3.791, 0.739, 15.856], [-0.013, 4.338, 17.876], [-2.535, 4.339, 17.877], [-3.792, 2.156, 17.886], [-1.273, 2.157, 17.882], [-2.534, 1.374, 19.897], [-0.012, 1.374, 19.896], [-1.274, 3.55, 19.861], [-3.79, 3.566, 19.893]]}, "structure_relaxed_in_r2scan": {"lattice_angstrom": [[0.0, 4.361, 0.0], [-5.035, 0.0, 0.0], [2.525, 1.352, 36.086]], "species": ["Ni", "Ni", "Ni", "V", "V", "Ni", "Ni", "Ni", "H", "H", "H", "H", "C", "C", "C", "C", "C", "C", "C", "C", "C", "C", "C", "C", "C", "C", "C", "C", "C", "C", "C", "C", "C", "C", "C", "C", "C", "C", "C", "C", "C", "C", "C", "C", "C", "C", "C", "C", "C", "C", "C", "C", "C", "C", "C", "C", "C", "C", "C", "C", "C", "C", "C", "C", "C", "C", "C", "C", "C", "C", "C", "C", "C", "C", "C", "C", "C", "C", "C", "C", "C", "C", "C", "C", "H", "H", "H", "H", "Ni", "Ni", "Ni", "V", "V", "Ni", "Ni", "Ni", "Ni", "Ni", "V", "Ni", "Ni", "Ni", "V", "Ni", "Ni", "Ni", "V", "Ni"], "cartesian_positions_angstrom": [[-3.782, 3.676, -14.074], [-2.522, 1.499, -14.105], [-5.042, 1.499, -14.105], [-1.264, 3.713, -14.018], [-3.782, 0.739, -12.214], [-2.482, 2.948, -12.1], [-0.046, 2.948, -12.1], [-1.264, 0.735, -12.067], [-2.514, 2.912, -9.564], [-0.002, 2.912, -9.566], [-1.26, 0.728, -9.56], [-3.779, 0.732, -9.558], [-2.517, 2.91, -8.456], [0.001, 2.911, -8.458], [-1.259, 0.732, -8.452], [-3.778, 0.731, -8.446], [-3.776, 3.635, -7.973], [-1.258, 3.637, -7.972], [-5.037, 1.46, -7.969], [-2.517, 1.458, -7.969], [-3.778, 3.639, -6.42], [-1.261, 3.641, -6.421], [0.001, 1.456, -6.418], [-2.514, 1.459, -6.418], [-2.52, 4.366, -5.91], [-3.775, 2.184, -5.912], [-5.037, 0.003, -5.908], [-1.256, 2.189, -5.91], [-3.776, 2.182, -4.37], [-2.518, 0.002, -4.367], [-5.036, 0.001, -4.366], [-1.259, 2.184, -4.367], [-3.778, 0.729, -3.856], [0.002, 2.908, -3.855], [-1.259, 0.73, -3.856], [-2.518, 2.91, -3.856], [-3.777, 0.727, -2.313], [0.0, 2.907, -2.313], [-1.259, 0.727, -2.313], [-2.518, 2.907, -2.313], [-2.518, 1.454, -1.799], [-3.777, 3.634, -1.799], [0.0, 1.454, -1.799], [-1.259, 3.634, -1.799], [-2.518, 1.454, -0.257], [-3.777, 3.634, -0.257], [0.0, 1.454, -0.257], [-1.259, 3.634, -0.257], [-1.259, 2.18, 0.257], [-2.518, 4.361, 0.257], [-3.777, 2.18, 0.257], [0.0, 4.361, 0.257], [-1.259, 2.18, 1.799], [-2.518, 4.361, 1.799], [-3.777, 2.18, 1.799], [0.0, 4.361, 1.799], [0.0, 2.907, 2.313], [-1.259, 0.727, 2.313], [-2.518, 2.907, 2.313], [-3.777, 0.727, 2.313], [-0.001, 2.907, 3.854], [-1.262, 0.729, 3.853], [-2.521, 2.912, 3.854], [-3.777, 0.731, 3.853], [-3.78, 3.638, 4.367], [-2.519, 1.458, 4.366], [-1.259, 3.636, 4.365], [-0.002, 1.454, 4.366], [-3.777, 3.638, 5.91], [-2.518, 1.461, 5.909], [-1.262, 3.634, 5.907], [0.004, 1.457, 5.908], [-1.256, 2.181, 6.419], [-5.04, 0.002, 6.415], [-3.776, 2.186, 6.424], [-2.517, 0.007, 6.417], [-1.255, 2.182, 7.97], [-3.772, 2.179, 7.973], [-5.029, -0.002, 7.967], [-2.513, 4.361, 7.969], [-2.513, 2.908, 8.453], [-1.252, 0.728, 8.445], [-5.032, 2.906, 8.453], [-3.772, 0.725, 8.454], [-2.516, 2.907, 9.562], [-1.252, 0.73, 9.557], [-5.027, 2.904, 9.562], [-3.77, 0.725, 9.562], [-3.774, 0.739, 11.952], [-2.558, 2.953, 11.959], [0.044, 2.953, 11.959], [-1.257, 0.716, 12.092], [-3.775, 3.702, 13.888], [-2.53, 1.487, 13.971], [0.016, 1.487, 13.972], [-1.257, 3.676, 13.956], [-2.528, 2.931, 15.969], [0.014, 2.931, 15.969], [-1.257, 0.737, 15.954], [-3.774, 0.757, 15.964], [0.001, 4.365, 17.972], [-2.515, 4.365, 17.972], [-3.775, 2.184, 17.99], [-1.257, 2.184, 17.981], [-2.519, 1.416, 19.989], [0.005, 1.416, 19.989], [-1.257, 3.593, 19.958], [-3.775, 3.605, 19.98]]}}], "run_times": ["structure search with the learned potential PET-MAD, 5 runs (108 to 233 atoms): 612 to 2,153 s each on 16 vCPUs (AMD EPYC, Intel Xeon).", "r²SCAN relaxation in our DFT code, 2 runs (108 to 116 atoms): 228 to 275 s each on 16 vCPUs (AMD EPYC).", "r²SCAN single point in our DFT code, 2 runs (108 to 116 atoms): 154 to 207 s each on 16 vCPUs (AMD EPYC)."]}